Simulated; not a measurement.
{"formula": "Rb2ZrAs2", "space_group": "Ibam", "property": "band gap", "method": {"name": "HSE06, without phonons or spin–orbit coupling, but for the values that name the coupling", "program": "dft", "known_error": "In our tests on 150 semiconductors to which it gave 1 to 4 eV, HSE06 missed the measured gap by 0.3 eV on average, and was up to about 1 eV too narrow in ionic ones."}, "notes": ["Coordinates of k are in the reciprocal axes of the conventional cell."], "values": {"band_gap_eV": 1.2, "gap_type": "direct", "valence_top_at": "zone-boundary point k = (0, 1, 0)", "conduction_bottom_at": "zone-boundary point k = (0, 1, 0)", "least_direct_gap_eV": 1.2, "band_gap_with_spin_orbit_eV": 1.19}, "structure": {"cell": {"a": 7.592, "b": 13.847, "c": 6.907}, "sites": [["Rb", "8j", 0.1402, 0.347, 0], ["Zr", "4a", 0, 0, 0.25], ["As", "8j", 0.1854, 0.0986, 0]], "relaxed_in": "r²SCAN+rVV10", "starting_structure": "a calculated one from the Alexandria database"}, "ground_state": {"method": "r²SCAN+rVV10", "program": "dft", "energy_above_hull_meV_per_atom": 8, "band_gap_eV": 0.92, "magnetic_order": "none"}, "notes_on_the_results": {"notes": ["The gap with spin–orbit coupling is HSE06's, less the 0.01 eV that the coupling takes from the gap in r²SCAN on this structure."]}, "run_times": {"this_property": ["HSE06 single point with band energies (10 atoms, 48 k-points, bands at 4 k-points): 28 s on 16 vCPUs (AMD EPYC).", "r²SCAN single point, 2 runs (10 atoms): 6 s (32 k-points) and 15 s (135 k-points) on 4 vCPUs (AMD EPYC).", "r²SCAN single point with band energies (10 atoms, 72 k-points, bands at 82 k-points): 11 s on 16 vCPUs (Intel Xeon).", "r²SCAN single point with band energies (10 atoms, 72 k-points, bands at 11 k-points): 11 s on 4 vCPUs (AMD EPYC).", "r²SCAN+SOC single point with band energies (10 atoms, 48 k-points, with a search for the band edges over many further k-points): 15 s on 16 vCPUs (AMD EPYC).", "Together these used 17 vCPU-minutes.", "Of these, the runs added for a study of the band edges with spin–orbit coupling (methods run: r²SCAN, r²SCAN+SOC) used 9.1 vCPU-minutes.", "A calculation may also rest on runs that weren't added for it."]}}